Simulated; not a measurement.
{"formula": "Y6TeO12", "space_group": "R-3", "property": "point defect", "of": {"defect": "Dy on Y's site"}, "method": {"name": "HSE06 supercell at one k-point, with the atoms held where r²SCAN left them after a search in PBEsol, and corrected for its size, with the 4f electrons of Dy held in the core, as many as Dy³⁺ has", "program": "VASP 6.6.1, with our DFT code for the band gap and the permittivities, and pydefect 0.10.1 for the correction", "known_error": "This sort of defect wasn't checked systematically, but donors' levels deeper than 0.1 eV were 0.3 eV from measured ones on average, and anion vacancies' 0.5 eV; any level at which the 4f shell of Dy gains or loses an electron is missing, and so is any charge that needs one."}, "notes": ["Charges from +2 to −2 were calculated, in a supercell of 76 atoms whose images lie 9.8 Å apart. There, at one mean-value k-point, away from Γ, VASP relaxed 17 defect structures with PBEsol, and then, with r²SCAN, the best at each charge that the defect held. A relaxation stops, often at its first step in the second functional, once it is predicted to gain under 4 meV more in the first or 8 meV in the second, and that gain is counted. One that runs out of steps may have up to 50 meV left. The size correction (after Kumagai and Oba) uses a static permittivity of 13.5 to 14.3 by axis.", "An electron that might trap itself beside it wasn't sought.", "The remaining notes are on the crystal's structure and ground state.", "The gap in r²SCAN is typically 20 to 30% too narrow, by our tests."], "caution": "Some of these results are doubtful; see the notes after them.", "values": {"stable_charges": null, "transition_levels": null}, "structure": {"cell": {"a": 9.784, "c": 9.333}, "sites": [["Y", "18f", 0.0415, 0.2532, 0.6441], ["Te", "3a", 0, 0, 0], ["O", "18f", 0.0318, 0.2241, 0.4011], ["O", "18f", 0.0408, 0.185, 0.8888]], "relaxed_in": "r²SCAN", "starting_structure": "a calculated one from the Materials Project"}, "ground_state": {"method": "r²SCAN", "program": "our DFT code", "energy_above_hull_meV_per_atom": 0, "magnetic_order": "none"}, "notes_on_the_results": {"notes": ["VASP then ran HSE06 on five of the defect's structures and on the perfect cell, with the atoms held. Those are the states that were stable in r²SCAN or might become so, and the hybrid hasn't tested any other charge. The valence-band top is the perfect cell's highest level, moved by r²SCAN's step from its k-point to the true top, and the gap of 4.7 eV is HSE06's by our DFT code. These values leave out spin–orbit coupling, which hardly changes the ground state's gap.", "Its levels in HSE06 aren't settled, since the study in r²SCAN, with self-interaction taken out, traps a hole on it, and the hybrid binds it less than that study does, and by under 0.6 eV if at all, on a structure from that study.", "Counting from the valence-band top, the study from r²SCAN's energies, in the same gap, has (+2/+1) unsettled at 0.11 eV; (+1/0) at 0.77 eV; (0/−2) at 3.79 eV. That study's energy at a charge of +1 isn't plain r²SCAN's, whose self-interaction tends to spread a carrier. The trapped hole's energy is taken from its orbital, as calculated in the same structure without that carrier. Not all of that study's levels are settled.", "These further numbers aren't settled. By HSE06's own states, at +2, +1, 0, −1 and −2, the metastable (+1/0) lies 0.35 eV above the valence-band top, (+2/0) lies 0.50 eV above the valence-band top and (0/−2) lies 1.02 eV below the conduction-band bottom."]}, "run_times": {"this_property": ["Our DFT code, r²SCAN single point (19 atoms, 54 k-points): 10 s on 4 vCPUs (AMD EPYC).", "Our DFT code, HSE06 single point with band energies (19 atoms, 3×3×3 k-mesh, bands at 1 k-point): 40 s on 16 vCPUs (AMD EPYC).", "Our DFT code, r²SCAN single point with band energies (19 atoms, 100 k-points, bands at 4 k-points): 16 s on 4 vCPUs (AMD EPYC).", "Our DFT code, r²SCAN DFPT Γ-point phonons, permittivity and Born charges with their ground state (19 atoms, 54 k-points, further k-points of its own for the field's response): 41 s on 16 vCPUs (AMD EPYC).", "pydefect, finite-size charge corrections, 27 runs: 2 to 6 s each on 4 vCPUs (AMD EPYC), summing to 79 s.", "Its runs, timed or not, include those on the perfect crystal, and the semilocal search for the defect's structures."]}}